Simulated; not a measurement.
{"material": "amorphous SiO₂/largely crystalline HfO₂ with an oxide layer of 75% Gd and 25% Dy", "family": "dipole layers between amorphous silica and largely crystalline hafnia", "design": {"dopant": "Dy", "codopant": "Gd", "share": 75}, "added_cations_1e14_per_cm2": {"Dy": 1.81, "Gd": 5.44}, "method": "Learned potentials made this structure. NEP89 quenched the two films, and PET-MAD relaxed them, and then, with every mass set to 25 u, melted the middle of the stack at 5000 K, held it at 3200 K for 4.5 ps, cooled it to 1400 K in 9 ps and then to 100 K, and relaxed it. r²SCAN in VASP at 420 eV (PAW, Γ point, dipole correction) then relaxed it for up to 12 steps, towards 0.12 eV/Å. Atoms tagged 0 stayed where the potentials put them, and those tagged 2 moved as one body. A threshold shift is the vacuum step of a blank, which is the same stack with a layer of HfO₂, less this stack's. The learned potential is poor for open 4f shells, so it melted Y in place of Dy, and only the DFT relaxation tells the two apart. There Dy is trivalent, with its 4f electrons held in the core, so their levels are left out of the gap. The learned potential is poor for open 4f shells, so it melted Y in place of Gd, and only the DFT relaxation tells the two apart. There Gd is trivalent, with its 4f electrons held in the core, so their levels are left out of the gap. Our DFT code has no PAW file of Eu, Gd or Yb with 4f in the core, so VASP calculated these cells. The undoped ones are our DFT code's.", "check_against_measurements": "This method missed its check: for six elements, differences between mean shifts were 0.32 V off, where 0.25 was allowed and predicting no change gives 0.44. That supports a large change's direction, and not its size. The other quantities are unchecked. Measured with Dy alone, in other stacks: about −0.25 V from a 1 nm cap, of which an unknown share reached the interface (Van Elshocht et al., Journal of Vacuum Science and Technology B 27, 209, 2009). Measured with Gd alone, in other stacks: about −0.35 V from a cap of unknown dose, though +0.11 V without the gate's silicon overlayer (Caraveo-Frescas et al., Applied Physics Letters, 2012).", "limits": "There is no silicon channel, gate metal or fixed charge, and the layer was put at the interface by hand. The potentials have no explicit long-range electrostatics. PET-MAD's energies favour large dipoles more than r²SCAN's do, so it probably exaggerates differences between layers. The slab's free faces can set its gap. The melt's height is fixed by an assumed volume for each oxide, which the added thickness mostly repeats.", "note": "This is one small glass. Its step scatters from glass to glass by 0.6 to 1.2 V, depending on the layer, so only the mean of many is a prediction. A state's shares are of its weight inside VASP's PAW spheres, and another division would give other shares.", "caution": "Some of these results are doubtful; see the notes after them.", "zero_of_the_shifts": "The blank only adds HfO₂ to HfO₂, which should shift nothing, yet its vacuum step lies 0.26 ± 0.05 V from that of the stack with no layer, for an unknown cause. So the zero of these shifts is unsure by about that much, and those from the blank were mostly more negative than the measured ones.", "threshold_shift_of_all_cells_V": {"mean": -0.475, "standard_error": 0.069, "cells": 128, "mean_from_the_stack_with_no_layer": -0.21}, "r2SCAN": {"vacuum_step_hafnia_less_silica_eV": -0.725, "slab_gap_eV": 4.041, "highest_filled_state_shares": {"O": 0.95, "Si": 0.0, "Hf": 0.05, "Gd": 0.0, "Dy": 0.0}, "lowest_empty_state_shares": {"O": 0.17, "Si": 0.01, "Hf": 0.29, "Gd": 0.52, "Dy": 0.01}, "threshold_shift_V": -1.132, "largest_force_left_eV_per_angstrom": 0.094, "dopants": {"Dy": {"effective_coordination_number": 5.2, "oxygen_bond_angstrom": 2.288, "share_of_its_oxygens_on_Si": 0.5, "share_of_its_oxygens_on_Hf": 0.6}, "Gd": {"effective_coordination_number": 5.28, "oxygen_bond_angstrom": 2.285, "share_of_its_oxygens_on_Si": 0.52, "share_of_its_oxygens_on_Hf": 0.48}}, "Si_O_Si_bridges": 42, "oxygens_on_one_Si": 12, "O_O_bonds": 0}, "structure_from_the_learned_potentials": {"cell_angstrom": [10.5, 10.5, 29.0], "elements": "O O Si O Si O O O O O Si Si O O O O O O O Si O O Si O O O O O Si O O O O Si O Si O Si O O Si O O O Si O O O Si O Si Si Si Si Si O O O O O O O O O Si Si Si Si O Si O Si Hf O O O Hf Hf O O O O O O Hf Hf O O O O O O O O O O O O O O O Hf Hf O O Hf Hf O O Hf Hf O O O Hf O O Hf Hf Hf O Hf O O O O O Hf O O Hf Hf O Hf O O O O Hf Hf O O Hf Hf O O O O Gd Gd O O O O Gd O O O Dy O Dy Gd Gd Gd", "tags": "00010011011110000011101100110101000001010110010010111111110011111000000011221221212122212111122122222211211112222122112211212112221121111212111211111111111111111111", "positions_angstrom": [[3.497, 2.172, 6.258], [4.709, 10.22, 8.585], [0.591, 2.062, 8.62], [7.423, 2.553, 9.311], [2.102, 1.363, 6.268], [1.678, 7.81, 5.16], [0.817, 2.111, 10.236], [7.343, 0.62, 12.718], [9.574, 1.588, 8.276], [8.69, 0.477, 10.468], [6.899, 4.023, 9.753], [10.24, 6.164, 12.001], [7.878, 4.613, 10.851], [1.025, 2.388, 5.603], [9.637, 4.157, 6.351], [4.038, 8.484, 5.812], [7.383, 0.137, 8.227], [5.687, 0.768, 6.418], [4.613, 8.515, 10.698], [4.094, 4.542, 11.147], [10.229, 6.196, 10.378], [10.448, 8.305, 8.893], [4.595, 1.011, 9.56], [8.64, 6.421, 12.514], [1.365, 6.654, 7.541], [8.922, 6.267, 7.972], [8.081, 7.623, 10.132], [2.3, 7.829, 9.823], [2.509, 8.99, 5.918], [8.684, 8.973, 12.273], [2.26, 10.498, 5.393], [3.166, 1.024, 10.283], [4.19, 7.248, 8.189], [8.236, 1.189, 9.095], [9.948, 6.637, 5.625], [6.011, 10.142, 7.559], [7.526, 5.428, 5.931], [3.858, 7.416, 9.765], [5.747, 3.474, 6.333], [4.979, 10.104, 12.907], [4.978, 2.168, 6.872], [0.534, 7.419, 12.672], [0.49, 4.869, 12.581], [4.911, 2.234, 8.516], [9.001, 5.64, 6.48], [3.979, 4.739, 12.741], [5.216, 6.1, 6.293], [1.629, 1.094, 7.817], [2.296, 2.2, 10.978], [0.963, 3.523, 7.98], [4.928, 8.544, 12.288], [9.405, 7.083, 9.288], [5.8, 0.979, 12.395], [2.712, 1.655, 16.474], [7.874, 7.654, 11.744], [4.045, 6.0, 10.47], [2.929, 3.626, 10.526], [2.117, 2.083, 12.548], [6.573, 4.87, 8.386], [2.074, 9.091, 7.471], [5.675, 0.957, 10.769], [5.542, 3.906, 10.735], [10.042, 0.5, 12.781], [5.448, 2.37, 13.086], [8.694, 0.106, 12.016], [6.244, 4.941, 6.779], [4.938, 7.596, 6.821], [1.471, 7.997, 8.466], [6.199, 8.6, 7.093], [1.042, 6.544, 5.942], [1.518, 5.007, 5.658], [0.704, 3.779, 6.378], [10.207, 4.651, 19.582], [4.966, 7.726, 19.306], [6.512, 6.426, 22.025], [10.012, 3.903, 21.835], [4.872, 9.425, 18.352], [8.262, 5.31, 22.317], [8.258, 9.19, 23.77], [6.577, 5.942, 17.724], [6.512, 3.901, 21.833], [6.567, 2.236, 15.913], [3.012, 6.425, 22.026], [4.51, 8.651, 16.506], [4.761, 5.311, 22.317], [1.26, 0.063, 22.302], [8.265, 6.751, 23.837], [4.673, 4.019, 17.287], [10.011, 1.182, 22.017], [0.23, 3.137, 18.461], [8.296, 5.269, 20.156], [8.68, 0.986, 17.362], [5.285, 0.644, 19.416], [4.759, 9.19, 23.774], [4.762, 6.75, 23.84], [1.462, 5.359, 20.196], [6.509, 9.154, 21.821], [4.76, 3.937, 23.786], [10.012, 6.428, 22.015], [4.76, 1.495, 23.831], [10.012, 9.156, 21.819], [6.512, 7.9, 23.407], [6.765, 4.031, 16.839], [0.857, 7.813, 19.916], [3.012, 9.151, 21.82], [8.413, 1.873, 15.332], [7.248, 1.036, 18.831], [10.393, 9.368, 17.911], [6.788, 9.787, 17.695], [1.261, 5.311, 22.316], [10.012, 7.898, 23.402], [1.262, 3.937, 23.788], [1.261, 1.494, 23.833], [6.716, 2.968, 18.735], [3.012, 7.9, 23.408], [3.011, 1.177, 22.015], [8.714, 3.713, 16.451], [8.606, 9.492, 16.857], [10.012, 2.644, 23.415], [6.511, 2.643, 23.413], [0.769, 5.527, 15.44], [0.711, 7.04, 16.664], [8.26, 3.936, 23.789], [8.399, 0.107, 20.14], [3.01, 3.901, 21.832], [4.881, 5.274, 20.113], [8.405, 2.943, 13.553], [4.76, 0.061, 22.301], [1.257, 6.749, 23.837], [6.511, 1.178, 22.019], [9.737, 8.95, 19.85], [1.561, 0.091, 18.444], [8.261, 1.494, 23.835], [2.632, 7.165, 19.799], [0.822, 0.083, 20.196], [8.162, 7.9, 19.282], [10.283, 5.658, 17.852], [1.26, 9.189, 23.773], [0.251, 3.846, 16.556], [8.261, 0.064, 22.302], [2.466, 6.702, 17.864], [3.944, 1.265, 15.503], [6.716, 6.474, 19.6], [3.011, 2.643, 23.411], [2.94, 1.619, 18.124], [1.755, 0.317, 16.302], [6.195, 4.733, 14.983], [9.524, 7.924, 15.871], [6.921, 4.263, 12.869], [3.435, 9.591, 14.951], [3.808, 7.956, 13.27], [1.661, 8.199, 15.115], [10.43, 2.39, 15.156], [2.216, 3.129, 16.064], [4.436, 6.299, 16.899], [8.686, 10.302, 15.075], [3.502, 5.562, 15.228], [6.373, 7.746, 12.345], [4.586, 3.211, 19.292], [2.882, 9.232, 18.815], [4.305, 3.501, 14.813], [10.286, 8.986, 14.052], [0.079, 2.72, 13.039], [2.3, 6.24, 13.676]]}, "structure_after_r2SCAN": {"cell_angstrom": [10.5, 10.5, 29.0], "elements": "O O Si O Si O O O O O Si Si O O O O O O O Si O O Si O O O O O Si O O O O Si O Si O Si O O Si O O O Si O O O Si O Si Si Si Si Si O O O O O O O O O Si Si Si Si O Si O Si Hf O O O Hf Hf O O O O O O Hf Hf O O O O O O O O O O O O O O O Hf Hf O O Hf Hf O O Hf Hf O O O Hf O O Hf Hf Hf O Hf O O O O O Hf O O Hf Hf O Hf O O O O Hf Hf O O Hf Hf O O O O Gd Gd O O O O Gd O O O Dy O Dy Gd Gd Gd", "tags": "00010011011110000011101100110101000001010110010010111111110011111000000011221221212122212111122122222211211112222122112211212112221121111212111211111111111111111111", "positions_angstrom": [[3.497, 2.172, 6.258], [4.709, 10.22, 8.585], [0.591, 2.062, 8.62], [7.422, 2.548, 9.28], [2.102, 1.363, 6.268], [1.678, 7.81, 5.16], [0.863, 2.11, 10.232], [7.418, 0.549, 12.684], [9.574, 1.588, 8.276], [8.724, 0.471, 10.449], [6.963, 4.03, 9.734], [10.331, 6.148, 11.951], [8.005, 4.574, 10.796], [1.025, 2.388, 5.603], [9.637, 4.157, 6.351], [4.038, 8.484, 5.812], [7.383, 0.137, 8.227], [5.687, 0.768, 6.418], [4.719, 8.473, 10.639], [4.148, 4.515, 11.116], [10.285, 6.188, 10.33], [10.448, 8.305, 8.893], [4.62, 1.006, 9.556], [8.733, 6.386, 12.492], [1.365, 6.654, 7.541], [8.922, 6.267, 7.972], [8.102, 7.588, 10.124], [2.321, 7.872, 9.818], [2.509, 8.99, 5.918], [8.801, 8.934, 12.229], [2.26, 10.498, 5.393], [3.19, 0.955, 10.263], [4.19, 7.248, 8.189], [8.236, 1.189, 9.095], [9.948, 6.637, 5.625], [6.011, 10.142, 7.559], [7.526, 5.428, 5.931], [3.864, 7.406, 9.761], [5.747, 3.474, 6.333], [5.064, 10.086, 12.831], [4.978, 2.168, 6.872], [0.627, 7.396, 12.615], [0.589, 4.845, 12.482], [4.911, 2.234, 8.516], [9.001, 5.64, 6.48], [4.042, 4.666, 12.71], [5.216, 6.1, 6.293], [1.629, 1.094, 7.817], [2.36, 2.153, 10.954], [0.963, 3.523, 7.98], [5.029, 8.524, 12.225], [9.421, 7.074, 9.278], [5.895, 0.966, 12.358], [2.912, 1.627, 16.355], [7.962, 7.628, 11.741], [3.979, 5.986, 10.48], [3.031, 3.552, 10.475], [2.237, 2.034, 12.526], [6.573, 4.87, 8.386], [2.074, 9.091, 7.471], [5.728, 0.971, 10.736], [5.623, 3.968, 10.712], [10.127, 0.476, 12.738], [5.583, 2.367, 13.038], [8.78, 0.063, 11.99], [6.244, 4.941, 6.779], [4.938, 7.596, 6.821], [1.471, 7.997, 8.466], [6.199, 8.6, 7.093], [1.042, 6.544, 5.942], [1.518, 5.007, 5.658], [0.704, 3.779, 6.378], [10.535, 4.575, 19.479], [5.262, 7.68, 19.142], [6.875, 6.366, 21.84], [10.375, 3.843, 21.65], [5.085, 9.405, 18.267], [8.625, 5.25, 22.132], [8.62, 9.129, 23.586], [6.884, 5.846, 17.63], [6.875, 3.841, 21.648], [6.764, 2.164, 15.857], [3.374, 6.365, 21.842], [4.766, 8.664, 16.394], [5.124, 5.251, 22.132], [1.623, 0.003, 22.118], [8.628, 6.69, 23.652], [4.885, 3.978, 17.225], [10.374, 1.122, 21.832], [0.497, 3.065, 18.348], [8.635, 5.276, 19.999], [8.884, 0.899, 17.331], [5.52, 0.51, 19.469], [5.122, 9.13, 23.59], [5.124, 6.69, 23.655], [1.811, 5.284, 20.033], [6.872, 9.094, 21.636], [5.122, 3.876, 23.601], [10.374, 6.368, 21.83], [5.122, 1.435, 23.647], [10.375, 9.096, 21.634], [6.875, 7.84, 23.223], [6.964, 3.925, 16.8], [1.156, 7.715, 19.74], [3.374, 9.091, 21.636], [8.612, 1.776, 15.345], [7.462, 0.948, 18.81], [10.669, 9.336, 17.781], [6.975, 9.784, 17.632], [1.623, 5.251, 22.131], [10.375, 7.838, 23.217], [1.625, 3.877, 23.603], [1.624, 1.434, 23.649], [6.898, 2.859, 18.654], [3.374, 7.84, 23.223], [3.373, 1.117, 21.831], [8.914, 3.633, 16.423], [8.8, 9.389, 16.851], [10.374, 2.584, 23.23], [6.874, 2.583, 23.228], [0.943, 5.481, 15.34], [0.954, 6.979, 16.586], [8.623, 3.876, 23.604], [8.727, 0.007, 19.995], [3.372, 3.841, 21.647], [5.225, 5.246, 19.968], [8.515, 2.856, 13.548], [5.122, 0.001, 22.116], [1.619, 6.689, 23.652], [6.874, 1.118, 21.834], [10.066, 8.864, 19.694], [1.813, 0.027, 18.291], [8.624, 1.434, 23.651], [2.948, 7.104, 19.628], [1.152, -0.005, 20.05], [8.481, 7.892, 18.962], [10.576, 5.58, 17.765], [1.623, 9.129, 23.589], [0.445, 3.812, 16.464], [8.624, 0.004, 22.117], [2.749, 6.643, 17.718], [4.137, 1.271, 15.373], [7.041, 6.459, 19.454], [3.374, 2.583, 23.226], [3.219, 1.521, 17.985], [1.946, 0.298, 16.16], [6.348, 4.72, 14.98], [9.744, 7.86, 15.845], [7.078, 4.235, 12.869], [3.62, 9.577, 14.862], [3.913, 7.919, 13.186], [1.856, 8.138, 15.071], [10.601, 2.32, 15.096], [2.392, 3.105, 15.999], [4.768, 6.303, 16.739], [8.806, 10.208, 15.065], [3.67, 5.531, 15.162], [6.469, 7.74, 12.341], [4.788, 3.189, 19.221], [3.114, 9.145, 18.65], [4.457, 3.502, 14.768], [10.483, 8.988, 14.033], [0.176, 2.703, 12.974], [2.43, 6.18, 13.596]]}, "notes_on_the_results": {"known_limit": "Where our DFT code holds a lanthanide's 4f shell in the core, it uses pslibrary's PAW files with an added f projector. That projector was set by agreement with VASP, so a repeat in VASP isn't wholly independent. "}, "run_times": ["melt and quench of 2 cells with the learned potential PET-MAD, 64 runs (164 atoms): 1,963 to 4,196 s each on 4 vCPUs (AMD EPYC, Intel Xeon).", "r²SCAN relaxation in VASP, 128 runs (164 atoms): 984 to 3,728 s each on 16 vCPUs (AMD EPYC, Intel Xeon).", "HSE06 single point in VASP, 4 runs (164 atoms): 1,331 to 1,927 s each on 16 vCPUs (AMD EPYC, Intel Xeon)."]}